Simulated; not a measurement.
{"formula": "YFeRhGe2", "space_group": "I-4m2", "property": "Bader charges", "method": {"name": "r²SCAN, with Bader's analysis of the density", "program": "our DFT code", "known_error": "In our tests on over 100 crystals, our DFT code's and VASP's mean charges of an element differed by 0.01 e in the median, and by about 0.3 e at most, in perchlorates, where our DFT code's match a calculation with all the electrons."}, "notes": ["A Bader charge is not an oxidation state: in a salt it's usually smaller, and in an alloy it also counts how the atoms share the space.", "Our own script averages the atoms' charges, and gives any maximum of the density on a bond between two like atoms of a non-metal or metalloid to those atoms.", "Electrons between the atoms, as in an electride, count as an atom's unless the density has a maximum there.", "The remaining notes are on the crystal's structure and ground state.", "r²SCAN puts the magnetic metals Cr, Fe and Co too low in energy beside many of their compounds, so one that has been made can seem unstable, most of all where that element is among its competing phases.", "r²SCAN can give a metal moments that are too large, or that the real one lacks, and can choose the wrong order."], "caution": "The crystal's structure or ground state is in some doubt; see the notes after the results.", "structure": {"cell": {"a": 4.051, "c": 10.496}, "sites": [["Y", "2a", 0, 0, 0], ["Fe", "2c", 0, 0.5, 0.25], ["Rh", "2d", 0, 0.5, 0.75], ["Ge", "4e", 0, 0, 0.3807]], "relaxed_in": "r²SCAN", "starting_structure": "a calculated one from the Open Quantum Materials Database"}, "values": {"mean_charges_e": {"Y": 1.73, "Fe": 0.34, "Rh": -0.86, "Ge": -0.61}, "mean_basin_volumes_Å3": {"Y": 15.5, "Fe": 13.0, "Rh": 19.7, "Ge": 18.9}}, "ground_state": {"method": "r²SCAN", "program": "our DFT code", "energy_above_hull_meV_per_atom": 48, "magnetic_order": "antiferromagnetic"}, "notes_on_the_results": {"notes": ["The remaining notes are on the crystal's structure and ground state.", "In its magnetic order, a distortion strains the crystal by up to 1.0%, which is averaged out in the structure that is given."]}, "run_times": {"this_property": ["Our DFT code, r²SCAN single point with Bader charges (10 atoms, 576 k-points, spin-polarised): 83 s on 16 vCPUs (AMD EPYC)."]}}